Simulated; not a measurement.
{"formula": "Mn3ZnCN", "space_group": "P-3m1", "property": "Bader charges", "method": {"name": "r²SCAN, with Bader's analysis of the density", "program": "our DFT code", "known_error": "In our tests on over 100 crystals, our DFT code's and VASP's mean charges of an element differed by 0.01 e in the median, and by about 0.3 e at most, in perchlorates, where our DFT code's match a calculation with all the electrons."}, "notes": ["Sites are numbered by element in the order of the structure's list, and are given only where an element's atoms differ by 0.05 e or more.", "A Bader charge is not an oxidation state: in a salt it's usually smaller, and in an alloy it also counts how the atoms share the space.", "Our own script averages the atoms' charges, and gives any maximum of the density on a bond between two like atoms of a non-metal or metalloid to those atoms.", "Electrons between the atoms, as in an electride, count as an atom's unless the density has a maximum there.", "The remaining notes are on the crystal's structure and ground state.", "r²SCAN can give a metal moments that are too large, or that the real one lacks, and can choose the wrong order.", "r²SCAN's large moments on Mn made several metals' volumes over 5% too large in our tests."], "caution": "The crystal's structure or ground state is in some doubt; see the notes after the results.", "values": {"mean_charges_e": {"Mn": 1.05, "Zn": -0.26, "C": -1.36, "N": -1.54}, "charges_of_unlike_sites_e": {"Mn1": 1.26, "Mn2": 1.5, "Mn3": 0.85, "Mn4": 0.93}, "mean_basin_volumes_Å3": {"Mn": 9.5, "Zn": 15.9, "C": 9.8, "N": 10.0}}, "structure": {"cell": {"a": 2.893, "c": 17.762}, "sites": [["Mn", "1a", 0, 0, 0], ["Mn", "1b", 0, 0, 0.5], ["Mn", "2d", "1/3", "2/3", 0.1284], ["Mn", "2d", "1/3", "2/3", 0.3665], ["Zn", "2c", 0, 0, 0.2464], ["C", "2d", "1/3", "2/3", 0.9296], ["N", "2d", "1/3", "2/3", 0.5688]], "relaxed_in": "r²SCAN", "starting_structure": "a calculated one from the Open Quantum Materials Database"}, "ground_state": {"method": "r²SCAN", "program": "our DFT code", "energy_above_hull_meV_per_atom": 70, "magnetic_order": "antiferromagnetic"}, "notes_on_the_results": {"notes": ["The remaining notes are on the crystal's structure and ground state.", "In its magnetic order, a distortion strains the crystal by up to 2.2% and shifts atoms by up to 0.05 Å, which is averaged out in the structure that is given."]}, "run_times": {"this_property": ["Our DFT code, r²SCAN single point with Bader charges (24 atoms, 336 k-points, spin-polarised): 84 s on 16 vCPUs (Intel Xeon)."]}}